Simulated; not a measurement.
{"formula": "Hg3ZnS4", "space_group": "P-43m", "property": "large polarons", "method": {"name": "r²SCAN+rVV10, by Fröhlich's model and Feynman's solution of it, from the band masses, the Born charges and the vibrations at Γ, with the response to a field in r²SCAN", "program": "dft", "known_error": "In our tests on six simple semiconductors and halides, the electrons' coupling lay within 20% of the value that follows from measurements in five (listed by Devreese, arXiv:cond-mat/0004497) and was half of it in CuCl (whose measured phonon we took from memory), and holes, edges of d or f bands and compounds of Pb, Bi or Po weren't tested."}, "notes": ["Spin–orbit coupling is left out. Where an edge is made of the levels of Hg, other than s levels, it can change that carrier's mass severalfold, and the other values change with the mass.", "Masses are in electron masses, at the polar phonons' energy from each band edge, and α is the Fröhlich coupling. The model leaves out short-range forces, which can trap a carrier whatever its α."], "caution": "Some of these results are doubtful; see the notes after them.", "values": {"electron_frohlich_coupling": null, "electron_polaron_binding_meV": null, "electron_polaron_mass_m_e": null, "hole_frohlich_coupling": null, "hole_polaron_binding_meV": null, "hole_polaron_mass_m_e": null, "mean_longitudinal_polar_phonon_meV": null}, "structure": {"cell": {"a": 5.757}, "sites": [["Hg", "3c", 0, 0.5, 0.5], ["Zn", "1a", 0, 0, 0], ["S", "4e", 0.2343, 0.2343, 0.2343]], "relaxed_in": "r²SCAN+rVV10", "starting_structure": "a calculated one from the Alexandria database"}, "ground_state": {"method": "r²SCAN+rVV10", "program": "dft", "energy_above_hull_meV_per_atom": 42, "magnetic_order": "none"}, "notes_on_the_results": {"notes": ["A polar vibration is so soft that the coupling depends on small errors in the forces. The lowest polar one lies at 35 cm⁻¹, and its kinetic energy is 68% Hg and 22% Zn. Adding (2.5 meV)² to the square of each vibration's energy changes the coupling by more than our limit of 8%.", "ε∞ is 8.70 and ε₀ is 19.2, and 1/ε∞ − 1/ε₀, as a mean over directions, is 0.0628. The longitudinal polar modes that screen most lie between 5 and 36 meV. One mean stands for them only roughly. Of all this, only ε∞ counts as a value.", "Electrons, at Γ: the conductivity mass is 0.052, and α uses ⟨√m⟩² = 0.052. Summed over the polar modes, α is 0.38, and with a mean phonon of 22 meV the length √(ħ/2mω) is 57.7 Å. The polaron is bound by 8.4 meV, and its mass is 0.055. None of these numbers for the electrons counts as a value, since they rest on that soft vibration.", "Holes, at Γ: the conductivity mass is 0.94, and α uses ⟨√m⟩² = 0.74, over 3 bands. Summed over the polar modes, α is 1.43, and with a mean phonon of 22 meV the length √(ħ/2mω) is 15.2 Å. The polaron is bound by 32.3 meV, and its mass is 1.2. By direction and band, the masses run from about 0.049 to 3.3 or more, so one mass stands for them only roughly. None of these numbers for the holes counts as a value, since they rest on that soft vibration.", "The lowest vibration at Γ, at 17 cm⁻¹, is too near zero to tell whether the crystal would distort.", "With so narrow a calculated gap, ε∞ and a light band's mass can be far off, and the polarons' values with them.", "The remaining notes are on the crystal's structure and ground state.", "In r²SCAN+rVV10, a gap as narrow as this crystal's is often half the real one, or less."]}, "run_times": {"this_property": ["r²SCAN+rVV10 finite-difference Γ-point phonons with their ground state (8 atoms, 256 k-points): 3.6 min on 4 vCPUs (Intel Xeon Platinum 8259CL).", "r²SCAN DFPT permittivity and Born charges with their ground state (8 atoms, 256 k-points, further k-points of its own for the field's response): 1.7 min on 4 vCPUs (AMD EPYC 7R13).", "r²SCAN+rVV10 single point with band energies (8 atoms, 128 k-points, bands at 49 k-points): 16 s on 4 vCPUs (Intel Xeon).", "Together these used 22 vCPU-minutes."]}}